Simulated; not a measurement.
{"property": "capture of carriers at a defect's level", "host": "wurtzite ZnO", "formula": "ZnO", "space_group": "P6_3mc", "defect": "Cu on a site of Zn next to Ga on a site of Zn", "symbol": "Cu_Zn–Ga_Zn", "level": "(+1/0)", "series": ["Capture at the levels of Cu_Zn–Ga_Zn in wurtzite ZnO", "Capture at the (+1/0) level of Cu_Zn in wurtzite ZnO, alone and with a neighbouring defect", "Capture at the (+1/0) level of Ga_Zn in wurtzite ZnO, alone and with a neighbouring defect"], "method": "Every value is calculated by DFT, and not measured, in our plane-wave PAW DFT code. Each is under its method's name: the screened hybrid HSE06; DD-r²SCAN, which is r²SCAN with a share of 1/ε∞ = 0.229 of unscreened exact exchange; the middle-range hybrid HISS; or plain r²SCAN, whose gap is too narrow. The cell has 140 sites, on r²SCAN's lattice, with one mean-value k-point and smooth cutoffs centred on 510 eV (HSE06 and HISS) and 540 eV (DD-r²SCAN and r²SCAN). Each charge's start came from a search of many sites, shapes and spins in r²SCAN and HSE06, on an earlier build. HSE06 relaxed those starts. To find two states that a downhill path joins, one charge's structure is then given the other charge and relaxed. Each method relaxed both states at those spins, and followed each along the line through the minima, with closed shells kept unpolarised. Lower electronic states were searched for at both minima's structures, and not at the other points. The points take a looser SCF tolerance than the default, which moved a test's energy by under 0.2 meV. Where the carrier leaves its orbital on the defect, the difference of the two curves is extended as a straight line. Levels have Kumagai and Oba's correction (Phys. Rev. B 89, 195205), and count from that method's own band edges. The ions beyond the cell are added, as a second vibration that a point charge displaces, to the relaxation energies, Huang–Rhys factors, light, barriers and cross-sections. Cross-sections follow Alkauskas, Yan and Van de Walle (Phys. Rev. B 90, 075202), on each method's anharmonic curves. All take HSE06's electron–phonon coupling with the bands within 26 meV of the edge, uncorrected for the cell's charge, and a point charge's Sommerfeld factor at HSE06's harmonic mean mass. That analysis is by our own code. There is no spin–orbit coupling, dispersion term, vibrational entropy or narrowing of the gap by vibrations.", "lab_check": {"result": "This kind missed most of the marks that were set before it was compared with measurements. Only its levels passed. The figures are HSE06's, mostly for Si, Ge and GaN, and no gate oxide or silicon nitride was checked.", "levels": "Passed in HSE06 and DD-r²SCAN, and missed in the other two. 55 of 57 were found, and missed by 0.13 eV on average (10% of the gap), and by up to 0.67. DD-r²SCAN's missed by 0.13, HISS's by 0.18 and r²SCAN's by 0.28. Differences within a host missed by 0.14 eV, which is 90% of their mean size, though those over 0.2 eV had the right sign in 93% of pairs. The only three in oxides (Ga₂O₃ and ZnO) were all about 0.4 eV too shallow (34 to 71% of their depth). HSE06's gaps of GaN and AlN are 8% too narrow, and the other hybrids' 5 to 16% too wide. Oxides' gaps may be further off.", "relaxation_energies": "Missed. 20 were too large by 0.17 eV on average (53% of the measured mean), as an offset and not a factor, and the other hybrids' were larger still. In GaN about 0.07 eV of that comes from how the measured ones are defined. Changes within a host were good to 28%, and those over 0.1 eV had the right sign in 96% of pairs. Ten phonon energies were 37% too low, largely as they leave out the ions beyond the cell.", "light": "Missed. All 16 energies were too low, by 0.45 eV on average (17%; DD-r²SCAN's missed by 12% and HISS's by 11%) and by up to 1.3 in ZnO, though changes over 0.2 eV within a host all had the right sign. Ten widths in GaN were within 11% on average, but their order was unreliable.", "cross_sections": "Missed badly. 30 of 44 got a value. The 16 that release under three times their relaxation energy were off by a median factor of 10, and by up to 10⁵. The other 14 were off by a median factor of about 6,000, and by up to 10¹⁰ or more, nearly all too low, as were all 7 at attractive centres.", "barriers": "Missed. The cross-sections' own had a value for only 11, which missed by 0.02 eV on average, or as much as their size. Of the 16 classical barriers on the curves, 8 were under 0.1 eV, and the rest were 0.12 to 2.3 eV. So a high barrier or a small cross-section here doesn't show that the real capture is slow."}, "known_error": "A random sample, of 69 levels of 25 defects, was repeated in HSE06 in a cell about twice as large, at one k-point. In gaps over 2 eV the levels moved by 0.3% of the gap on average, the relaxation energies by 1.5% of their mean and the barriers by 5% of theirs. In narrower gaps those were 1.3%, 7% and 27%, the last mostly in a few cases. Cross-sections typically moved under twofold, but at worst by over 10⁵ (in Ge). By the later, fuller set of those repeats, about one in nine distances between the minima, and one in seven Huang–Rhys factors, moved by 10% or more. Searching 26 crossings in all coordinates changed their barriers by about 20% of their mean, and lowered 5 by over 0.1 eV. In a small cell, VASP's HSE06 repeated 172 sums of the two relaxation energies to 0.3% of their mean in the wider gaps, and to 0.5% in the narrower. In one more it ended in another electronic state, and was 55% higher. A barrier that rests on an extended curve is rough. Searching 61 defects again, with three times the random moves, found a lower state at 7 of their 183 stable charges (4%).", "definitions": "Q is the mass-weighted distance along the straight line from the higher charge's minimum (x = 0) to the lower's (x = 1). A charge's relaxation energy is its energy at the other's structure above its own minimum. Its phonon energy is from the cell's curvature along Q about that minimum, and its Huang–Rhys factor counts the phonons in its relaxation. A barrier on the curves is the least classical energy at which the two states meet, with the carrier at its band's edge. Tunnelling or a crossing off the line can make a real activation energy far lower, and a repulsive centre's field adds to it. Marcus's is (released − λ)²/4λ, for the mean relaxation energy λ, where the two are within twofold. A capture is inverted if it releases more than the final charge's relaxation energy. Light's energies are vertical ones, between the level and that band's edge. They're given where they lie in the gap and both charges keep the carrier on the defect, and don't show that it glows. A width is at half height, for a Gaussian. It takes one vibration along the line for all those in the cell, and so is narrower than they would give wherever soft and stiff ones both take part. A cross-section is for direct capture by many phonons alone, into one final structure, and is the coefficient over √(3kT/m), with the density-of-states mass. It leaves out capture through excited or hydrogen-like states, other vibrations, Auger capture and light, so a real one can be far larger. The carrier is taken to be in its band, though many oxides trap holes by themselves. A host's atom between the sites, with an empty site beside it, has sometimes just swung aside by about 1 Å, with its bonds whole. A small v is a vacancy.", "notes_with_values_in_HSE06_unless_they_name_another_method": ["Some of these results are doubtful; see the notes after them."], "band_gap_eV": {"HSE06": 2.54, "DD-r²SCAN": 3.35, "HISS": 3.46, "r²SCAN": 1.26}, "level_above_valence_band_eV": {"HSE06": 2.34, "DD-r²SCAN": 2.94, "HISS": 2.81, "r²SCAN": 1.23}, "distance_between_the_minima_u½Å": {"HSE06": 3.12, "DD-r²SCAN": 2.64, "HISS": 1.96, "r²SCAN": 4.4}, "longest_move_of_an_atom_Å": {"HSE06": 0.28, "DD-r²SCAN": 0.23, "HISS": 0.22, "r²SCAN": 0.43}, "part_of_each_relaxation_energy_from_ions_beyond_the_cell_eV": 0.21, "states": [{"charge": 1, "net_spin_μB": 1, "structure_in_HSE06": "One Cu lies on a 4-fold site of Zn, with 4 O at 1.91 to 2.19 Å. One Ga lies on a 4-fold site of Zn, with 4 O at 1.85 to 1.87 Å. Those two atoms are 3.37 Å apart.", "relaxation_energy_eV": {"HSE06": 0.95, "DD-r²SCAN": 0.98, "HISS": 1.03, "r²SCAN": 0.72}, "phonon_energy_meV": {"HSE06": 29, "DD-r²SCAN": 33, "HISS": 45, "r²SCAN": 20}, "Huang_Rhys_factor": {"HSE06": 29.0, "DD-r²SCAN": 26.0, "HISS": 21.0, "r²SCAN": 28.0}}, {"charge": 0, "net_spin_μB": 0, "structure_in_HSE06": "One Cu lies 0.37 Å from a 4-fold site of Zn, with 4 O at 1.96 to 2.43 Å. One Ga lies on a 4-fold site of Zn, with 4 O at 1.82 to 1.88 Å. Those two atoms are 3.54 Å apart.", "relaxation_energy_eV": {"HSE06": 0.79, "DD-r²SCAN": 0.84, "HISS": 0.94, "r²SCAN": 0.52}, "phonon_energy_meV": {"HSE06": 23, "DD-r²SCAN": 28, "HISS": 38, "r²SCAN": 16}, "Huang_Rhys_factor": {"HSE06": 28.0, "DD-r²SCAN": 26.0, "HISS": 22.0, "r²SCAN": 22.0}}], "electron_capture": {"reaction": "Cu_Zn–Ga_Zn(+1) + e⁻ → Cu_Zn–Ga_Zn(0)", "centre": "attractive", "energy_released_eV": {"HSE06": 0.21, "DD-r²SCAN": 0.41, "HISS": 0.66, "r²SCAN": 0.03}, "barrier_rests_on_an_extended_curve_in": "r²SCAN", "barrier_on_the_curves_eV": {"HSE06": 0.13, "DD-r²SCAN": 0.07, "HISS": 0.02, "r²SCAN": 0.16}, "Marcus's_barrier_eV": {"HSE06": 0.12, "DD-r²SCAN": 0.07, "HISS": 0.03, "r²SCAN": 0.14}, "absorbed_light_that_frees_the_carrier_eV": {"HSE06": 1.16, "DD-r²SCAN": 1.39, "HISS": 1.68, "r²SCAN": 0.75}, "doubts_on_the_cross_section": "In HISS the curves cross close to the minimum at which the coupling was taken, where a coupling that is linear in the move vanishes, so the cross-section may be off tenfold or more, mostly by being too small. An attractive centre often captures much faster through its hydrogen-like states.", "direct_multiphonon_cross_section_at_300_K_cm²": {"HSE06": 7.2e-18, "DD-r²SCAN": 2.9e-17, "HISS": 2.8e-17, "r²SCAN": 1.2e-17}, "its_range_among_the_hybrids_in_decades": 0.6, "in_HSE06": {"coupling_eV_per_u½Å": 0.0081, "coupling_taken_at": "Cu_Zn–Ga_Zn(+1)", "Sommerfeld_factor_at_300_K": 8.9, "coefficient_at_300_K_cm³_per_s": 1.7e-10, "cross_section_cm²": {"150 K": 7.1e-19, "450 K": 1.8e-17}, "its_activation_energy_near_300_K_eV": 0.07}}, "hole_capture": {"reaction": "Cu_Zn–Ga_Zn(0) + h⁺ → Cu_Zn–Ga_Zn(+1)", "centre": "neutral", "energy_released_eV": {"HSE06": 2.34, "DD-r²SCAN": 2.94, "HISS": 2.81, "r²SCAN": 1.23}, "barrier_rests_on_an_extended_curve_in": "HSE06 and HISS", "barrier_on_the_curves_eV": {"HSE06": 0.48, "DD-r²SCAN": 1.07, "HISS": 0.68, "r²SCAN": 0.11}, "Marcus's_barrier_eV": {"HSE06": 0.62, "DD-r²SCAN": 1.13, "HISS": 0.85, "r²SCAN": 0.15}, "emitted_light_eV": {"HSE06": 1.39, "DD-r²SCAN": 1.96, "HISS": 1.78, "r²SCAN": 0.51}, "its_width_at_0_K_eV": {"DD-r²SCAN": 0.44, "HISS": 0.52, "r²SCAN": 0.35}, "direct_multiphonon_cross_section_at_300_K_cm²": {"HSE06": 7e-20, "DD-r²SCAN": "under 1e-24", "HISS": 4.4e-22, "r²SCAN": 2.2e-15}, "in_HSE06": {"coupling_eV_per_u½Å": 0.024, "coupling_taken_at": "Cu_Zn–Ga_Zn(+1)", "Sommerfeld_factor_at_300_K": 1.0, "coefficient_at_300_K_cm³_per_s": 6.3e-13, "cross_section_cm²": {"150 K": 2.3e-21, "450 K": 9.9e-19}, "its_activation_energy_near_300_K_eV": 0.16}}, "agreement_between_methods": {"the_level_lies": {"in the gap's upper half": "HSE06, DD-r²SCAN, HISS and r²SCAN"}, "the_lower_barrier_on_the_curves_is": {"the electron's": "HSE06, DD-r²SCAN and HISS", "the hole's": "r²SCAN"}, "the_electron's_capture_is": {"not inverted": "HSE06, DD-r²SCAN, HISS and r²SCAN"}, "the_hole's_capture_is": {"inverted": "HSE06, DD-r²SCAN, HISS and r²SCAN"}, "range_of_λ_among_the_hybrids_as_percent_of_its_mean": 13}, "atoms_in_HSE06": {"orbital_that_takes_the_carrier": "By Löwdin's projections at x = 0.5 and one k-point, which can make like atoms differ, it has 76% on Cu1 (mostly d), 9% on O5 (mostly p) and 6% on O7 (mostly p), and 1% on the half of the atoms that is furthest from the defect.", "bonds_and_near_distances_that_change_most_Å_from_+1_to_0": ["O1–Cu1 2.193 → 2.430", "O7–Cu1 1.927 → 2.150", "O5–Cu1 1.911 → 1.985", "Zn2–O6 1.998 → 1.929", "Zn1–O7 1.998 → 1.932", "Zn3–O5 1.979 → 1.916"], "columns": "atom | place at x = 0, in Å from the defect's middle | move to x = 1, in Å | moments at x = 0 and 1, in μB | Bader charges likewise", "nearest_atoms": ["Cu1 | -1.69 0.04 0.01 | -0.16 -0.12 0.19 | 0.79 0.00 | 1.23 0.66", "Ga1 | 1.69 -0.04 -0.01 | 0.00 0.00 0.00 | 0.00 0.00 | 1.94 1.93", "O1 | 0.18 -0.93 -0.61 | 0.07 -0.05 -0.02 | 0.00 0.00 | -1.32 -1.31", "O2 | 1.71 1.73 -0.59 | 0.00 0.00 0.00 | 0.00 0.00 | -1.32 -1.32", "O3 | 3.23 -0.92 -0.59 | 0.02 0.01 0.00 | 0.00 0.00 | -1.32 -1.32", "O4 | 1.69 -0.04 1.86 | 0.03 0.00 0.01 | 0.00 0.00 | -1.32 -1.32", "O5 | -1.57 -0.02 1.92 | 0.07 0.01 0.24 | 0.09 0.00 | -1.26 -1.29", "O6 | -3.17 -1.02 -0.59 | -0.11 -0.03 -0.12 | 0.05 0.00 | -1.29 -1.28", "O7 | -1.50 1.86 -0.60 | -0.03 0.01 -0.04 | 0.05 0.00 | -1.29 -1.29", "Zn1 | -1.54 1.84 -2.59 | -0.01 -0.03 0.03 | 0.01 0.00 | 1.31 1.31", "Zn2 | -3.17 -0.99 -2.59 | 0.01 0.02 -0.05 | 0.01 0.00 | 1.31 1.31", "Zn3 | 0.04 -0.97 2.58 | 0.05 -0.02 0.04 | 0.00 0.00 | 1.31 1.31"]}, "curves_in_HSE06": {"columns": "x | Q in u½Å | the cell's energy in eV above its own minimum, of Cu_Zn–Ga_Zn(+1) | of Cu_Zn–Ga_Zn(0). Brackets mark a point that the curve leaves out, as one charge's electrons are changing their state there or before it, and a dash one that wasn't obtained.", "points": ["-1.53 | -4.78 | 2.610 | (3.936)", "-1.15 | -3.58 | 1.413 | (2.685)", "-0.77 | -2.40 | 0.614 | (1.759)", "-0.39 | -1.22 | 0.154 | 1.083", "0.00 | 0.00 | 0.000 | 0.577", "0.25 | 0.78 | 0.058 | 0.336", "0.50 | 1.56 | 0.219 | 0.154", "0.75 | 2.34 | (0.445) | 0.039", "1.00 | 3.12 | (0.738) | 0.000", "1.47 | 4.59 | (1.507) | 0.146", "1.96 | 6.10 | (2.545) | 0.600", "2.46 | 7.68 | (3.804) | 1.393", "3.01 | 9.38 | – | 2.593"]}, "repeats": {"HSE06_in_72_sites_at_one_k_point": {"level_above_valence_band_eV": 2.32, "distance_u½Å": 2.85, "relaxation_energies_eV": [0.93, 0.78], "barriers_eV": {"electron": 0.12}}, "HSE06_in_280_sites_at_one_k_point": {"level_above_valence_band_eV": 2.34, "distance_u½Å": 3.18, "relaxation_energies_eV": [0.95, 0.79], "barriers_eV": {"electron": 0.14}, "cross_sections_at_300_K_cm²": {"electron": 4.7e-17, "hole": 2.5e-20}}, "electron's_barrier_in_HSE06_by_a_search_in_all_coordinates_eV": "0.12", "hole's_barrier_in_HSE06_by_a_search_in_all_coordinates_eV": "0.39, by extrapolation"}, "host_crystal": {"primitive_cell_Å": ["3.2354 0.0000 0.0000", "-1.6177 2.8020 0.0000", "0.0000 0.0000 5.2115"], "supercell_matrix": [[2, 4, -1], [1, -3, -1], [-4, -3, -1]], "nearest_image_Å": 12.4, "means_over_directions_in_r²SCAN": {"optical_permittivity": 4.36, "static_permittivity": 9.08, "mean_longitudinal_optical_phonon_meV": 70}, "masses_of_one_band_and_valley_in_HSE06": {"electron": {"density_of_states": 0.25, "harmonic_mean": 0.25}, "hole": {"density_of_states": 1.7, "harmonic_mean": 0.7}}}, "notes_on_the_results": {"notes_with_values_in_HSE06_unless_they_name_another_method": ["At the other charge's structure Cu_Zn–Ga_Zn(0) has a lower electronic state than the one whose values are given: by 0.07 eV in HSE06 (net spin 0 μB), 0.09 eV in DD-r²SCAN (net spin 0 μB) and 0.06 eV in r²SCAN (net spin 0 μB).", "In HSE06 and r²SCAN the carrier changes its orbital on the defect between the minima. The curves keep to one orbital, so barriers beyond that change are less sure."]}, "run_times": ["HSE06 relaxation and search for lower electronic states in our DFT code, 3 runs (140 atoms): 22 to 81 s each on one H100.", "HSE06 in our DFT code: both charges' relaxations, the points of both curves, and the searches for lower electronic states, 3 runs (72 to 280 atoms): 126 to 816 s each on one H100.", "HSE06 relaxation of the perfect supercell, and band edges in the primitive cell, in our DFT code, 3 runs (72 to 280 atoms): 13 to 17 s each on one H200.", "HSE06 electron–phonon couplings with the band edges in our DFT code, 2 runs (140 to 280 atoms): 140 to 628 s each on one H100.", "DD-r²SCAN in our DFT code: both charges' relaxations, the points of both curves, and the searches for lower electronic states (140 atoms): 332 s on one H100.", "DD-r²SCAN relaxation of the perfect supercell, and band edges in the primitive cell, in our DFT code (140 atoms): 17 s on one H200.", "HISS in our DFT code: both charges' relaxations, the points of both curves, and the searches for lower electronic states (140 atoms): 282 s on one H100.", "HISS relaxation of the perfect supercell, and band edges in the primitive cell, in our DFT code (140 atoms): 26 s on one H200.", "r²SCAN in our DFT code: both charges' relaxations, the points of both curves, and the searches for lower electronic states (140 atoms): 1,162 s on 32 vCPUs (AMD EPYC 9755).", "r²SCAN relaxation of the perfect supercell, and band edges in the primitive cell, in our DFT code (140 atoms): 12 s on 32 vCPUs (AMD EPYC).", "HSE06 search for the two states' crossing in all coordinates, in our DFT code, 2 runs (140 atoms): 264 to 825 s each on one H100.", "two points in the RPA on HSE06's orbitals in our DFT code, in the small cell, 2 runs (72 atoms): 148 to 195 s each on one H100."]}